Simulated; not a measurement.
{"step": "H in the O vacancy → the vacancy + H on a nearby anion, in a cell of charge +1", "site": "a vacancy of O", "place": "5.6 Å into the amorphous HfO₂ from interface 2, amorphous InGaZnO₄ over amorphous HfO₂", "stack": "amorphous HfO₂ on amorphous InGaZnO₄", "series": ["the reactions of one O vacancy (at O194, a vacancy of O) in a stack of amorphous HfO₂ on amorphous InGaZnO₄, by the reagent", "the step H in the O vacancy → the vacancy + H on a nearby anion, in a cell of charge +1, at the O vacancy of amorphous HfO₂ in a stack of amorphous HfO₂ on amorphous InGaZnO₄, by its depth at interface 2, amorphous InGaZnO₄ over amorphous HfO₂", "H in the O vacancy → the vacancy + H on a nearby anion, in a cell of charge +1, at the vacancy that O194 leaves in a stack of amorphous HfO₂ on amorphous InGa₃Zn₂O₈, and in stacks made from the same glass, by the channel's share of In among In and Ga"], "model": "The clean cell has 260 atoms and is 11.0 × 11.0 Å in the plane. It repeats 14 Å of amorphous InGaZnO₄ and 12 Å of amorphous HfO₂, with no vacuum. The periodic stack has 14 Å of amorphous InGaZnO₄ and 12 Å of amorphous HfO₂, with two abrupt interfaces and no hydrogen. Both glasses were melted and quenched together, with walls to keep their cations from mixing, on the learned potential NEP89, and then annealed on the learned potential PET-MAD, while a restraint kept the layers from polarising along the normal. This one was chosen from 8 that r²SCAN relaxed, by their energies, gaps, built-in fields and odd coordinations. r²SCAN aged it by keeping whichever of 280 local disturbances lowered it, and relaxed its atoms and its period at a fixed area. It is one model of many possible local structures.", "method": "Plane-wave PAW DFT in our DFT code, with waves that fade out about a cutoff of 510 eV and end at 561, the one k-point (¼, ¼, ¼) and 0.01 eV of Gaussian smearing. A model of springs sketched routes for this step, with its possible partners and the sides from which they meet. A learned potential followed those, and proposed 4 routes. The meta-GGA r²SCAN took a single point at each one's top, and relaxed the ends of the lowest 2, with all atoms free in a fixed lattice. It ran a climbing-image nudged elastic band of five inner images on 1 of them. The screened hybrid HSE06 then relaxed that route's ends and band again. The values in the double range-separated hybrid HISS are single points on HSE06's structures. A charge's periodic images are removed by this study's own solution of Komsa and Pasquarello's model for layered dielectrics. A band edge is the bulk's in the same functional, lined up by the potential in its layer. Every functional's start, top and end were solved with a search for lower electronic states. This is one step at one site of one model, and another mechanism can be lower. The energies have no vibrations, tunnelling or temperature.", "known_errors": "Against 10 measured activation energies of H₂'s reaction with dangling bonds and of the H's loss, with zero-point terms, HSE06 was 0.35 eV off on average (16% of their size). That missed our marks, but beat predicting no change between like cases. The others' mean misses were: HISS 0.36 eV (17%), r²SCAN 0.39 eV (18%). At the Si and Ge of a channel, its barriers counted from H₂ in the gas were on average 0.33 eV too low (21%), and its energies to free an H atom 0.48 eV too high (18%). Some of the measured barriers count from H₂ dissolved in the oxide, which could move that first error by 0.1 eV (6%) either way. Those are all in Si, SiGe, SiC or SiO₂, and no other material's, passivant's or step's energy was checked. In 162 cases drawn at random, a wider search from another seed found a top over 0.1 eV lower in r²SCAN for 11, by up to 1.05 eV (65% of its barrier). In 124 cases, VASP's r²SCAN barrier on the same structures differed by 0.01 eV on average (0.9%).", "notes": ["In HSE06 and r²SCAN an atom over 5 Å away moves by over 0.4 Å between the ends, so the energies may include a change in the stack itself.", "The two paths differ in whether Zn51–O95, O92–Hf180, O99–Hf162 and O128–Hf172 change, so some of the functionals' spread may come from that.", "In HSE06 and HISS the top has an electron in the stack's own bands, or on atoms further from the site. Its energy then may depend on this thin cell, so no barrier or reaction energy uses it.", "In HSE06, HISS and r²SCAN the end has two electrons in the stack's own bands, or on atoms further from the site. Its energy then may depend on this thin cell, so no barrier or reaction energy uses it."], "conventions": "The reaction energy is the end's less the start's. Each is this route's own local minimum, with the reactants or the products side by side, and their lowest form can lie well under it. Atoms keep their numbers in the clean stack, but for added ones and the site's own H, which follow those, and z runs across the layers. Each near atom is given in one periodic image, so a bond may cross the cell's edge. An IAO charge is an atom's charge in our DFT code's intrinsic atomic orbitals. This thin cell's gap is wider than the bulk's, so it can hold a carrier on atoms that it would leave in a thick layer.", "bonds_in_HSE06": {"broken": ["In23–O113", "In28–O90", "Zn51–O95", "Zn53–O99", "O67–Hf145", "O109–Hf147", "O128–Hf144", "O136–Hf171", "Hf158–H261", "Hf162–O219", "Hf163–H261", "Hf177–H261", "Hf178–O242"], "formed": ["In23–O79", "In23–O90", "Zn51–O196", "Zn53–O67", "O78–Hf147", "O87–H261", "O89–Hf174", "O97–Hf170", "O99–Hf162", "O128–Hf172", "O136–Hf146", "Hf170–O232"]}, "barrier_eV": {"r²SCAN": 2.34}, "paths": {"HSE06": {"note": "These energies are of the electronic state that the band followed. With the atoms unmoved, the search for lower states lowered the top by 0.50 eV. Only the start, top and end were searched.", "distance_along_it_angstrom": [0.0, 1.24, 2.34, 3.73, 4.88, 6.18, 7.56], "uncorrected_energy_eV": [0.0], "lengths_angstrom": {"In23–O79": [3.12, 3.13, 3.12, 3.12, 3.14, 2.84, 2.3], "In23–O90": [2.94, 2.95, 2.96, 2.91, 2.85, 2.45, 2.19], "In23–O113": [2.1, 2.11, 2.11, 2.12, 2.14, 2.31, 2.89], "In28–O90": [2.31, 2.31, 2.32, 2.38, 2.47, 2.86, 3.04], "Zn51–O95": [2.14, 2.14, 2.14, 2.22, 2.3, 2.32, 2.45], "Zn51–O196": [2.56, 2.54, 2.52, 2.41, 2.3, 2.3, 2.25], "Zn53–O67": [2.59, 2.59, 2.58, 2.58, 2.59, 2.54, 2.07], "Zn53–O99": [2.07, 2.1, 2.09, 2.1, 2.08, 2.09, 2.62], "O67–Hf145": [2.73, 2.7, 2.74, 2.76, 2.83, 2.94, 3.09], "O78–Hf147": [3.54, 3.54, 3.51, 3.14, 2.48, 2.43, 2.42], "O87–H261": [2.49, 1.29, 0.97, 0.97, 0.97, 0.98, 0.98], "O89–Hf174": [3.22, 3.25, 3.19, 2.65, 2.34, 2.31, 2.27], "O97–Hf170": [3.44, 3.43, 3.39, 3.13, 2.93, 2.84, 2.78], "O99–Hf162": [2.88, 2.72, 2.75, 2.72, 2.8, 2.76, 2.02], "O109–Hf147": [2.23, 2.22, 2.27, 2.57, 3.01, 3.05, 3.08], "O128–Hf144": [2.24, 2.23, 2.23, 2.22, 2.26, 2.96, 3.29], "O128–Hf172": [2.85, 2.87, 2.85, 2.87, 2.92, 2.36, 2.21], "O136–Hf146": [3.07, 3.04, 2.88, 2.42, 2.32, 2.23, 2.21], "O136–Hf171": [2.36, 2.35, 2.46, 2.97, 3.15, 3.19, 3.26], "Hf158–H261": [1.98, 2.51, 2.95, 2.98, 3.04, 3.06, 3.04], "Hf162–O219": [2.22, 2.18, 2.21, 2.19, 2.24, 2.59, 3.45], "Hf163–H261": [2.18, 3.02, 3.76, 3.82, 3.9, 3.96, 3.95], "Hf170–O232": [3.02, 2.99, 2.91, 2.63, 2.45, 2.3, 2.25], "Hf177–H261": [2.06, 2.04, 2.57, 2.58, 2.63, 2.72, 2.72], "Hf178–O242": [2.51, 2.5, 2.61, 3.12, 3.42, 3.4, 3.43]}}, "r²SCAN": {"distance_along_it_angstrom": [0.0, 1.36, 2.33, 3.5, 4.74, 5.98, 7.08], "uncorrected_energy_eV": [0.0, 2.34, 2.14, 1.51, 1.21, 1.09, 0.94], "lengths_angstrom": {"In23–O79": [3.03, 3.04, 2.95, 2.77, 2.54, 2.33, 2.31], "In23–O90": [2.89, 2.91, 2.86, 2.68, 2.51, 2.28, 2.22], "In23–O113": [2.13, 2.13, 2.17, 2.24, 2.4, 2.71, 2.84], "In28–O90": [2.34, 2.34, 2.37, 2.46, 2.59, 2.91, 3.06], "Zn51–O196": [2.64, 2.61, 2.63, 2.67, 2.77, 2.46, 2.26], "Zn53–O67": [2.56, 2.56, 2.57, 2.4, 2.1, 2.08, 2.08], "Zn53–O99": [2.09, 2.13, 2.1, 2.22, 2.59, 2.62, 2.61], "O67–Hf145": [2.78, 2.74, 2.81, 2.97, 3.06, 3.1, 3.12], "O78–Hf147": [3.56, 3.56, 3.52, 3.48, 3.43, 2.97, 2.44], "O87–H261": [2.49, 1.15, 0.98, 0.98, 0.98, 0.98, 0.98], "O89–Hf174": [3.23, 3.26, 3.25, 3.16, 2.9, 2.45, 2.28], "O92–Hf180": [2.39, 2.35, 2.42, 2.61, 2.8, 2.84, 2.84], "O97–Hf170": [3.45, 3.44, 3.41, 3.27, 3.05, 2.88, 2.78], "O109–Hf147": [2.23, 2.22, 2.25, 2.28, 2.34, 2.66, 3.03], "O128–Hf144": [2.25, 2.24, 2.28, 2.34, 2.48, 2.99, 3.27], "O136–Hf146": [3.06, 3.03, 2.94, 2.71, 2.31, 2.24, 2.22], "O136–Hf171": [2.36, 2.35, 2.36, 2.48, 2.91, 3.09, 3.22], "Hf158–H261": [1.97, 2.61, 3.02, 3.0, 3.06, 3.07, 3.08], "Hf162–O219": [2.24, 2.2, 2.32, 3.03, 3.38, 3.4, 3.41], "Hf163–H261": [2.17, 3.1, 3.84, 3.9, 3.88, 3.89, 3.92], "Hf170–O232": [3.01, 2.98, 2.94, 2.65, 2.35, 2.28, 2.26], "Hf177–H261": [2.06, 2.09, 2.69, 2.71, 2.7, 2.71, 2.72], "Hf178–O242": [2.47, 2.47, 2.53, 2.63, 2.87, 3.21, 3.41]}}}, "hydrogen's_vibrations_in_r²SCAN": {"moving_atoms_with_all_others_held": ["H261"], "harmonic_modes_per_cm": {"start": [930, 1197, 1564], "top": ["937i", 949, 1630], "end": [777, 859, 3359]}, "zero_point_energy_to_add_eV": {"barrier": {"H": -0.069, "D": -0.049}, "reverse_barrier": {"H": -0.15, "D": -0.106}, "reaction_energy": {"H": 0.081, "D": 0.057}}}, "rates": {"about": "Estimates as (kT/h) exp(−barrier/kT), with any zero-point term above, and with no entropy or tunnelling. They are for atoms that already lie as at that end, so the supply of a reactant isn't in them. A barrier under 0.15 eV has none, nor has a path with no top between its ends, or an end that is held or that lies over a dip. The isotope ratio is from the harmonic partition functions of the modes above. An error of 0.1 eV is a factor of 18 at 125 °C, and of 6 at 400 °C.", "forward at 125 °C": {"log10_per_second": {"r²SCAN": -15.8}, "rate_over_that_with_D_for_every_moving_H": 1.9}, "forward at 400 °C": {"log10_per_second": {"r²SCAN": -3.9}, "rate_over_that_with_D_for_every_moving_H": 1.6}}, "electrons_in_HSE06": {"gap of amorphous InGaZnO₄, eV": 2.62, "start": {"iao_charges": {"H261": -0.27, "Hf158": 1.51, "Hf177": 1.45, "Hf163": 1.48, "Hf166": 1.52, "O87": -0.77}}, "top": {"iao_charges": {"H261": 0.36, "Hf158": 1.39, "Hf177": 1.36, "Hf163": 1.47, "Hf166": 1.48, "O87": -0.75}, "hirshfeld_spins": {"Hf158": -0.33, "Hf177": -0.26, "Hf163": -0.12}}, "end": {"iao_charges": {"H261": 0.37, "Hf158": 1.56, "Hf177": 1.47, "Hf163": 1.53, "Hf166": 1.49, "O87": -0.78}}}, "ends_in_HSE06": {"start": [{"atom": "H261", "bonds_angstrom": {"Hf158": 1.978, "Hf177": 2.063, "Hf163": 2.181}, "bond_angles_degrees": [110.5, 112.8, 113.3]}, {"atom": "Hf158", "bonds_angstrom": {"O226": 1.949, "H261": 1.978, "O258": 2.02, "O100": 2.116, "O223": 2.125, "O241": 2.308, "O219": 2.775}}, {"atom": "Hf177", "bonds_angstrom": {"O87": 2.02, "H261": 2.063, "O241": 2.083, "O252": 2.086, "O255": 2.103, "O239": 2.259, "O120": 2.261}}, {"atom": "Hf163", "bonds_angstrom": {"O202": 1.978, "O97": 1.996, "O252": 2.067, "O223": 2.14, "O88": 2.152, "H261": 2.181, "O127": 2.498}}, {"atom": "Hf166", "bonds_angstrom": {"O126": 1.992, "O92": 2.012, "O202": 2.028, "O219": 2.059, "O247": 2.08, "O184": 2.589}}, {"atom": "O87", "bonds_angstrom": {"Hf177": 2.02, "Hf142": 2.075, "Hf180": 2.188}, "bond_angles_degrees": [106.2, 106.9, 123.1]}], "end": [{"atom": "H261", "bonds_angstrom": {"O87": 0.975}}, {"atom": "Hf158", "bonds_angstrom": {"O226": 1.991, "O258": 2.004, "O223": 2.101, "O100": 2.104, "O219": 2.221, "O241": 2.256}}, {"atom": "Hf177", "bonds_angstrom": {"O255": 1.988, "O252": 1.995, "O241": 2.037, "O239": 2.073, "O87": 2.152, "O120": 2.241}}, {"atom": "Hf163", "bonds_angstrom": {"O202": 1.99, "O97": 2.007, "O252": 2.049, "O88": 2.059, "O223": 2.181, "O127": 2.25}}, {"atom": "Hf166", "bonds_angstrom": {"O92": 1.981, "O126": 1.991, "O202": 2.057, "O219": 2.1, "O247": 2.111, "O184": 2.392}}, {"atom": "O87", "bonds_angstrom": {"H261": 0.975, "Hf177": 2.152, "Hf142": 2.2, "Hf180": 2.553}, "bond_angles_degrees": [95.2, 95.5, 108.0, 115.6, 115.7, 125.4]}]}, "near_atoms_in_HSE06_angstrom": {"start": {"H261": [1.36, 0.9, -1.13], "O87": [-0.31, -0.93, -0.83], "O219": [0.42, 1.59, 1.21], "O106": [0.09, -1.08, 2.19], "O92": [-1.63, 1.38, -1.54], "Hf177": [1.23, -0.9, -2.14], "Hf142": [-0.55, -2.43, 0.59], "Hf166": [-1.03, 2.47, 0.04], "O247": [-2.29, 1.27, 1.17], "Hf162": [-0.99, 0.69, 2.67], "Hf158": [2.89, 0.98, 0.11], "Hf180": [-2.15, -0.9, -2.0], "O200": [1.64, -2.67, 0.8], "O199": [-2.45, -2.24, -0.33], "O239": [-0.54, -1.84, -3.18], "O241": [3.02, -0.99, -1.09], "O252": [0.85, 0.74, -3.38], "O202": [0.15, 3.52, -1.24], "Hf163": [1.31, 2.57, -2.53], "O223": [2.81, 2.78, -1.02], "O120": [1.51, -3.12, -1.82], "Hf145": [1.27, 3.15, 2.45], "O255": [1.99, -1.59, -3.97], "O232": [3.55, 0.79, -3.08], "Hf168": [0.53, -3.48, -3.63], "Hf170": [1.53, -0.01, -5.18], "O99": [-3.07, 2.01, 4.15], "O97": [2.38, 3.15, -4.11], "Zn53": [-1.69, 3.53, 4.43], "O67": [-0.05, 5.31, 3.5], "Hf146": [-2.66, -3.13, -4.95], "Hf178": [0.67, 3.12, -5.61], "Hf172": [4.28, 2.15, -4.28], "Hf171": [3.83, -2.45, -5.04], "O242": [2.66, 1.6, -5.79], "O109": [3.19, -0.86, -6.23], "O136": [-5.13, -1.46, -5.67], "Hf174": [-2.84, 3.06, -6.35], "O128": [4.17, 4.48, -5.91], "O113": [0.9, 3.42, -7.77], "O89": [5.41, 1.43, -5.9], "Hf147": [3.96, 0.94, -7.29], "Hf144": [2.74, 4.54, -7.64], "In23": [1.37, 2.04, -9.29], "Zn51": [-1.73, 2.16, -10.05], "O78": [-5.02, 2.71, -9.6], "O196": [0.51, 2.76, -11.14], "O79": [1.59, -0.29, -11.34], "In28": [-5.11, 0.64, -10.18], "O90": [3.85, 1.54, -10.8], "O95": [-2.39, 3.28, -11.75]}, "top, those over 0.1 Å from the start": {"H261": [0.0, 0.0, 0.0], "O87": [-0.21, -0.77, -0.56], "O219": [0.4, 1.48, 1.19], "O92": [-1.59, 1.47, -1.48], "Hf142": [-0.58, -2.53, 0.68], "Hf166": [-1.01, 2.55, 0.1], "Hf180": [-2.24, -0.96, -1.98], "O239": [-0.52, -1.82, -2.84], "O241": [3.05, -1.06, -1.15], "Hf163": [1.24, 2.64, -2.59], "O223": [2.78, 2.67, -1.08], "O120": [1.46, -3.34, -1.73], "O232": [3.63, 0.65, -3.33], "Hf168": [0.43, -3.47, -3.57], "Hf170": [1.98, 0.18, -5.07], "O97": [2.26, 2.99, -4.3], "Hf146": [-2.83, -3.0, -5.03], "Hf178": [0.45, 3.29, -5.66], "Hf172": [4.52, 2.12, -4.33], "Hf171": [3.66, -2.63, -4.9], "O242": [3.37, 1.52, -5.88], "O109": [3.49, -0.96, -5.97], "O136": [-4.5, -1.53, -5.67], "Hf174": [-3.06, 3.02, -6.34], "O128": [4.07, 4.48, -6.0], "O113": [0.81, 3.55, -7.82], "O89": [6.0, 1.75, -6.01], "Hf147": [4.48, 1.42, -7.52], "Hf144": [2.59, 4.73, -7.69], "In23": [1.5, 2.09, -9.23], "Zn51": [-1.56, 2.2, -10.02], "O78": [-5.19, 2.55, -9.28], "O196": [0.4, 2.79, -11.06], "O90": [3.79, 1.63, -10.85]}, "end, those over 0.1 Å from the start": {"H261": [0.0, 0.03, -0.01], "O87": [-0.19, -0.74, -0.58], "O219": [0.85, 1.56, 0.71], "O106": [0.04, -1.19, 2.3], "O92": [-1.52, 1.59, -1.46], "Hf177": [1.19, -1.09, -2.19], "Hf142": [-0.58, -2.47, 0.73], "Hf166": [-0.93, 2.54, 0.18], "Hf162": [-1.57, 0.85, 3.06], "Hf180": [-2.29, -1.04, -2.01], "O239": [-0.57, -1.93, -2.87], "O241": [2.9, -0.96, -1.08], "O252": [1.08, 0.73, -2.99], "O202": [0.07, 3.66, -1.23], "Hf163": [1.15, 2.74, -2.63], "O223": [2.7, 2.61, -1.1], "O120": [1.48, -3.28, -1.78], "Hf145": [1.44, 3.02, 2.27], "O232": [3.74, 0.66, -3.44], "Hf168": [0.38, -3.58, -3.65], "Hf170": [2.12, 0.27, -4.95], "O99": [-3.04, 1.8, 4.06], "O97": [2.28, 2.96, -4.28], "Zn53": [-1.34, 3.79, 4.3], "O67": [-0.16, 5.33, 3.56], "Hf146": [-2.88, -3.02, -5.08], "Hf178": [0.52, 3.31, -5.74], "Hf172": [4.68, 2.25, -4.43], "Hf171": [3.61, -2.67, -4.92], "O242": [3.45, 1.55, -5.91], "O109": [3.53, -0.95, -5.91], "O136": [-4.42, -1.54, -5.66], "Hf174": [-3.03, 3.01, -6.36], "O128": [4.55, 4.16, -5.53], "O113": [0.67, 3.57, -7.83], "O89": [6.12, 1.73, -6.04], "Hf147": [4.51, 1.45, -7.58], "Hf144": [2.39, 4.66, -7.96], "In23": [1.62, 1.74, -9.86], "Zn51": [-1.44, 2.19, -9.97], "O78": [-5.18, 2.47, -9.34], "O196": [0.33, 2.84, -11.19], "O79": [1.52, -0.17, -11.14], "In28": [-4.86, 0.51, -10.17], "O90": [3.5, 1.78, -10.98], "O95": [-2.47, 3.37, -11.85]}}, "run_times": ["r²SCAN relaxation in our DFT code (260 atoms): 120 s on 16 vCPUs (AMD EPYC).", "r²SCAN single point with a search for lower states in our DFT code, 4 runs (260 atoms): 162 to 687 s each on 32 vCPUs (AMD EPYC, Intel Xeon).", "sketches of the reaction's routes from a model of springs: 5 s on 2 vCPUs (AMD EPYC).", "searches for saddles and their ends with a learned potential, and not DFT (260 atoms): 37 s on one shared H100.", "r²SCAN single point in our DFT code, 4 runs (260 atoms): 66 to 105 s each on 16 vCPUs (AMD EPYC, Intel Xeon).", "r²SCAN relaxation of a reaction's end in our DFT code, 4 runs (260 atoms): 132 to 818 s each on 16 vCPUs (AMD EPYC, Intel Xeon).", "r²SCAN elastic band in our DFT code (260 atoms): 2,777 s on 32 vCPUs (Intel Xeon).", "HSE06 relaxation in our DFT code (260 atoms): 395 s on 32 vCPUs (AMD EPYC).", "HSE06 single point with a search for lower states in our DFT code (260 atoms): 70 s on one H100.", "HSE06 relaxation of a reaction's end in our DFT code, 2 runs (260 atoms): 19 to 23 s each on one H200.", "HSE06 elastic band in our DFT code (260 atoms): 535 s on one H200.", "HSE06 single point with a search for lower states in our DFT code, 3 runs (260 atoms): 59 to 98 s each on one H200.", "HISS single point with a search for lower states in our DFT code, 4 runs (260 atoms): 78 to 134 s each on one H200.", "r²SCAN displacements of hydrogen in our DFT code, 3 runs (260 atoms): 481 to 704 s each on 16 vCPUs (Intel Xeon)."]}